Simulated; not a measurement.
{"formula": "Cu3Mo2O10", "space_group": "P2_1/c", "property": "Raman spectrum", "method": {"name": "harmonic modes at Γ, from force constants by displacements in r²SCAN", "program": "The DFT code, with our own scripts for the modes and their symmetries", "known_error": "In our tests on 11 magnets with a gap, ten of them with a U, half of 62 measured Raman lines were met within 1.2%, and nine in ten within 3.8%."}, "notes": ["Only a few kinds of bond are examined in naming a mode's motion, so it may also stretch others.", "Scattering by magnons is left out.", "Wavevectors q are in the reciprocal axes of the conventional cell.", "The remaining notes are on the crystal's structure and ground state.", "r²SCAN can choose the wrong magnetic order, or give one to a crystal that really has none."], "caution": "Some of these results are doubtful; see the notes after them.", "values": {"lines_allowed_by_symmetry": 42, "strongest_line_cm-1": null, "strongest_line_percent_of_area": null, "strongest_line_efficiency_1e-9_per_cm_per_sr": null, "total_efficiency_1e-9_per_cm_per_sr": null, "lines": [{"frequency_cm-1": 53, "symmetry": "Bg", "kinetic_energy_and_motion": "O 46%, Cu 29%, Mo 25%"}, {"frequency_cm-1": 66, "symmetry": "Ag", "kinetic_energy_and_motion": "Mo 42%, O 38%, Cu 20%"}, {"frequency_cm-1": 69, "symmetry": "Bg", "kinetic_energy_and_motion": "O 79%, Mo 21%"}, {"frequency_cm-1": 76, "symmetry": "Ag", "kinetic_energy_and_motion": "Cu 46%, O 28%, Mo 26%"}, {"frequency_cm-1": 79, "symmetry": "Bg", "kinetic_energy_and_motion": "O 40%, Mo 39%, Cu 20%"}, {"frequency_cm-1": 116, "symmetry": "Ag", "kinetic_energy_and_motion": "O 36%, Mo 35%, Cu 29%"}, {"frequency_cm-1": 129, "symmetry": "Ag", "kinetic_energy_and_motion": "Mo 51%, O 44%"}, {"frequency_cm-1": 130, "symmetry": "Bg", "kinetic_energy_and_motion": "Mo 51%, O 40%"}, {"frequency_cm-1": 143, "symmetry": "Bg", "kinetic_energy_and_motion": "Cu 44%, O 34%, Mo 22%"}, {"frequency_cm-1": 150, "symmetry": "Ag", "kinetic_energy_and_motion": "O 76%"}, {"frequency_cm-1": 181, "symmetry": "Bg", "kinetic_energy_and_motion": "O 70%, Cu 25%"}, {"frequency_cm-1": 188, "symmetry": "Ag", "kinetic_energy_and_motion": "O 82%"}, {"frequency_cm-1": 206, "symmetry": "Bg", "kinetic_energy_and_motion": "O 79%, Mo 20%"}, {"frequency_cm-1": 214, "symmetry": "Ag", "kinetic_energy_and_motion": "O 90%"}, {"frequency_cm-1": 245, "symmetry": "Bg", "kinetic_energy_and_motion": "Cu 52%, O 48%"}, {"frequency_cm-1": 247, "symmetry": "Ag", "kinetic_energy_and_motion": "Cu 50%, O 48%"}, {"frequency_cm-1": 274, "symmetry": "Ag", "kinetic_energy_and_motion": "O 83%"}, {"frequency_cm-1": 280, "symmetry": "Bg", "kinetic_energy_and_motion": "O 81%"}, {"frequency_cm-1": 307, "symmetry": "Ag", "kinetic_energy_and_motion": "O 75%, Mo 17%"}, {"frequency_cm-1": 312, "symmetry": "Ag", "kinetic_energy_and_motion": "O 75%, Mo 19%"}, {"frequency_cm-1": 314, "symmetry": "Bg", "kinetic_energy_and_motion": "O 59%, Cu 34%"}, {"frequency_cm-1": 321, "symmetry": "Ag", "kinetic_energy_and_motion": "O 49%, Cu 42%"}, {"frequency_cm-1": 327, "symmetry": "Bg", "kinetic_energy_and_motion": "O 59%, Cu 23%, Mo 18%"}, {"frequency_cm-1": 342, "symmetry": "Bg", "kinetic_energy_and_motion": "O 88%"}, {"frequency_cm-1": 362, "symmetry": "Ag", "kinetic_energy_and_motion": "O 85%"}, {"frequency_cm-1": 365, "symmetry": "Bg", "kinetic_energy_and_motion": "O 87%"}, {"frequency_cm-1": 388, "symmetry": "Ag", "kinetic_energy_and_motion": "O 80%, Cu 18%"}, {"frequency_cm-1": 389, "symmetry": "Bg", "kinetic_energy_and_motion": "O 78%, Cu 18%"}, {"frequency_cm-1": 431, "symmetry": "Ag", "kinetic_energy_and_motion": "O 84%"}, {"frequency_cm-1": 437, "symmetry": "Bg", "kinetic_energy_and_motion": "O 82%"}, {"frequency_cm-1": 518, "symmetry": "Ag", "kinetic_energy_and_motion": "O 84%; stretches Cu–O"}, {"frequency_cm-1": 518, "symmetry": "Bg", "kinetic_energy_and_motion": "O 84%; stretches Cu–O"}, {"frequency_cm-1": 677, "symmetry": "Bg", "kinetic_energy_and_motion": "O 97%; stretches Cu–O"}, {"frequency_cm-1": 677, "symmetry": "Ag", "kinetic_energy_and_motion": "O 97%; stretches Cu–O"}, {"frequency_cm-1": 773, "symmetry": "Ag", "kinetic_energy_and_motion": "O 84%, Mo 16%; stretches Mo–O"}, {"frequency_cm-1": 773, "symmetry": "Bg", "kinetic_energy_and_motion": "O 83%, Mo 17%; stretches Mo–O"}, {"frequency_cm-1": 814, "symmetry": "Ag", "kinetic_energy_and_motion": "O 83%, Mo 16%; stretches Mo–O and Cu–O"}, {"frequency_cm-1": 817, "symmetry": "Bg", "kinetic_energy_and_motion": "O 83%, Mo 16%; stretches Mo–O and Cu–O"}, {"frequency_cm-1": 887, "symmetry": "Ag", "kinetic_energy_and_motion": "O 82%, Mo 17%; stretches Mo–O"}, {"frequency_cm-1": 930, "symmetry": "Bg", "kinetic_energy_and_motion": "O 95%; stretches Mo–O and Cu–O"}, {"frequency_cm-1": 957, "symmetry": "Ag", "kinetic_energy_and_motion": "O 96%; stretches Mo–O"}, {"frequency_cm-1": 976, "symmetry": "Bg", "kinetic_energy_and_motion": "O 85%; stretches Mo–O"}], "optical_modes_by_where_symmetry_allows_them": {"Raman": "21Ag + 21Bg", "infrared": "23Au + 22Bu"}}, "structure": {"cell": {"a": 5.393, "b": 13.6, "c": 7.559, "beta": 131.73}, "sites": [["Cu", "2a", 0, 0, 0], ["Cu", "4e", 0.3392, 0.0702, 0.5388], ["Mo", "4e", 0.4766, 0.6535, 0.4266], ["O", "4e", 0.0961, 0.6141, 0.1485], ["O", "4e", 0.1831, 0.1229, 0.056], ["O", "4e", 0.2476, 0.5181, 0.8154], ["O", "4e", 0.4696, 0.0928, 0.8413], ["O", "4e", 0.4779, 0.7213, 0.9566]], "relaxed_in": "r²SCAN", "starting_structure": "a calculated one from the Alexandria database"}, "ground_state": {"method": "r²SCAN", "program": "dft", "energy_above_hull_meV_per_atom": 65, "magnetic_order": "ferromagnetic", "kind_of_order_is_decided_in_this_method": false}, "notes_on_the_results": {"notes": ["The lines' areas aren't calculated. The DFT code gives a magnet's only in a GGA, and in PBEsol without a U this one has no gap, or almost none.", "Its harmonic spectrum, by frozen waves, has a mode of 81i cm⁻¹ at q = (1/2, 0, 0), so the crystal may distort at 0 K, and all of this is for the undistorted structure.", "The remaining notes are on the crystal's structure and ground state.", "The magnetic order is undecided, since the lowest states are too close to rank with confidence.", "The gap depends on the order: in r²SCAN and on the same k-points, another state, with opposed spins and no net moment, has a gap that is 0.15 eV wider.", "In r²SCAN, a gap as narrow as this crystal's is often half the real one, or less."]}, "run_times": {"this_property": ["r²SCAN finite-difference Γ-point phonons with their ground state (30 atoms, 100 k-points, spin-polarised): 25 min on 16 vCPUs (AMD EPYC).", "r²SCAN finite-difference Γ-point phonons with their ground state (30 atoms, 384 k-points, spin-polarised): 2.4 h on 32 vCPUs (Intel Xeon).", "PBEsol single point (30 atoms, 24 k-points, spin-polarised): 40 s on 4 vCPUs (Intel Xeon).", "Together these used 84 vCPU-hours."]}}